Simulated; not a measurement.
{"formula": "Y3Co2Pt", "space_group": "P4/mmm", "property": "optical response and colour of a metal", "method": {"name": "r²SCAN", "program": "dft", "known_error": "In our tests on 21 metals, its reflectance near 633 nm missed the measured one by 4 percentage points in the median, but by 19 to 28 in copper, TiN and AuAl₂, and in an earlier test by 38 in VN."}, "notes": ["The spectrum is that of independent particles, without local fields or spin–orbit coupling. The free electrons' damping isn't calculated, but taken as 0.1 eV. The transitions between bands are smeared by 0.1 eV, and their lifetimes, which would smooth peaks and dips, are left out.", "A reflectance is a flat surface's at normal incidence, and the colour is that of its mirror reflection in daylight. They and ε are means over polarisations. The film is free-standing and has that mean ε, and the sunlight is AM1.5G. The sphere is far smaller than the wavelength, and a value for a range is a mean over photon energy.", "These are the figures of the magnetic order that is given, and can change much with that order. The plasma energy and colour can be far off if the moments are false.", "The lowest plasmon is taken as the first energy at which ε₁ rises through zero with an ε₂ under 2, or under 5 if that zero is sharp. The strongest peak of energy loss can lie far higher. Over 8 eV ε₁ often grazes zero, so the plasmon can be many eV wide, and another zero could have counted. Its energy hasn't been tested against measurement.", "The remaining notes are on the crystal's structure and ground state.", "r²SCAN puts the magnetic metals Cr, Fe and Co too low in energy beside many of their compounds, so one that has been made can seem unstable, most of all where that element is among its competing phases.", "r²SCAN can give a metal moments that are too large, or that the real one lacks, and can choose the wrong order."], "values": {"unscreened_plasma_energy_of_free_electrons_eV": 4.62, "least_unscreened_plasma_energy_over_polarisations_eV": 4.19, "polarisation_of_plasmon_and_onset": "across c", "lowest_plasmon_eV": 12.15, "interband_onset_eV": null, "reflectance_percent": {"450 nm": 46, "550 nm": 49, "633 nm": 52, "650 nm": 52}, "permittivity_at_633_nm": {"ε1": 1.8, "ε2": 19}, "interband_ε2": {"0.5 eV": 16, "0.75 eV": 11, "1 eV": 9.8, "1.25 eV": 12, "1.5 eV": 19, "2 eV": 18, "3 eV": 13, "5 eV": 9.6}, "colour_CIELAB": {"L*": 76, "a*": 1, "b*": 3, "C*": 3}, "sunlight_absorbed_by_an_opaque_piece_percent": 48, "daylight_through_a_10_nm_film_percent": 27, "width_of_hyperbolic_range_eV": 0.0, "absorption_of_a_small_sphere_in_water_um2_per_um3": {"400 to 700 nm": 16, "700 to 1350 nm": 7.0}, "mean_interband_ε2_from_800_to_2500_nm": 13}, "structure": {"cell": {"a": 3.436, "c": 10.193}, "sites": [["Y", "1a", 0, 0, 0], ["Y", "2g", 0, 0, 0.3289], ["Pt", "1d", 0.5, 0.5, 0.5], ["Co", "2h", 0.5, 0.5, 0.1686]], "relaxed_in": "r²SCAN", "starting_structure": "a guess, made by putting other elements into a known structure and scaling its cell"}, "ground_state": {"method": "r²SCAN", "program": "dft", "energy_above_hull_meV_per_atom": 56, "magnetic_order": "ferromagnetic"}, "notes_on_the_results": {"notes": ["The free electrons' plasma energy is 4.62 eV (4.8 across c and 4.2 along c). The plasmon is given for light polarised across c, where the crystal conducts best. That polarisation's ε₁ first rises through zero at 1.10 eV, but with an ε₂ of 12 that is too damped to count as a plasmon. The lowest zero that is sharp, or has little loss, is the plasmon at 12.15 eV.", "Up to 8 eV, the mean ε₂ of the transitions between bands has a local peak of 21 at 1.8 eV. For light polarised across c, the ε₂ of the transitions between bands is already over 1 at 0.3 eV, the lowest energy that is looked at, so no onset is given. A clear window, in which it stays under 1 just above the plasmon, is looked for only where the plasmon lies under 5 eV.", "At 633 nm, by axis, ε is 3.5 + 19i across c and −1.6 + 20i along c. Depending on the polarisation, it reflects 50% across c and 55% along c, a contrast of 5 points.", "Between 0.5 and 5 eV, a small sphere of it in water absorbs with its most prominent peak at 1.03 eV, where its cross-section for each volume is 9.0 μm² per μm³ and ε is 0.53 + 11i for the polarisation that absorbs most. By 5 eV that cross-section has risen further, to 48. The sphere's plasmon needs ε₁ near −3.5 and a small ε₂.", "From 2.98 eV to 3.31 eV, ε₁ is negative for one polarisation and positive for another, and that is the widest of several such stretches. But to count as hyperbolic it has to be larger in size than ε₂ in both, and no such range is 0.05 eV wide. Within that stretch it comes nearest at 3.16 eV, where ε is −0.94 + 13i across c and 0.97 + 13i along c."]}, "run_times": {"this_property": ["r²SCAN single point with independent-particle optics (6 atoms, 726 k-points, 363-point k-mesh for the optics, 112 bands, k·p interpolation between the k-points, spin-polarised): 1.9 min on 4 vCPUs (AMD EPYC)."]}}